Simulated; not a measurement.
{"series": "The ions of RuF(CO)ₙ, in the gas", "what_changes": "the number of CO ligands, n", "about": "These values are gathered from the members' own records, and the series may have further members that aren't given here. A pair of members is compared in the methods that have both. The methods disagree on it if two put it in opposite orders, each by more than any stated margin, and it's otherwise too close to tell if one is within that margin. Signs are counted likewise. A percentage is null where the mean size is within the margin. Agreement between methods doesn't show that they're right.", "quantities": [{"quantity": "the vertical ionisation energy, in eV", "methods_and_checks": ["Single points in PySCF, in a triple-zeta basis with diffuse functions (quadruple zeta for CCSD(T)), on ωB97X-D3(BJ) structures, with a shared spin–orbit shift and, unless the value is vertical, zero-point energy. A member may never have been made. The check that follows covers only the members that are marked as within it. On 24 measured vertical ionisation energies of transition metals' compounds (d⁰ and d¹⁰ halides and oxides, metallocenes and two carbonyls), ωB97M-V is off by a mean of 0.22 eV (2.3%), which passes the limit of 5% that was set beforehand, as do its trends."], "members": [{"member": "RuF", "note": "The spin–orbit shift, which is only rough for a transition metal's ions, is 0.16 eV for this value.", "ωB97M-V": 8.41, "PBE0-D3(BJ)": 8.33, "r²SCAN-D4": 8.27, "B2GP-PLYP-D3(BJ)": 8.31, "CCSD(T)": 8.23}, {"member": "RuF(CO)", "note": "In PBE0-D3(BJ), RuF(CO)⁺ at the neutral's structure slid away from the electronic state that it started in. The lowest state of RuF(CO)⁺ at the neutral's structure differs from the neutral's by more than one electron's orbital, so a spectrum's first strong band may be another's.", "ωB97M-V": 9.5, "PBE0-D3(BJ)": 9.6, "r²SCAN-D4": 9.59, "B2GP-PLYP-D3(BJ)": 9.68, "CCSD(T)": 9.58}, {"member": "RuF(CO)2", "ωB97M-V": 9.77, "PBE0-D3(BJ)": 9.85, "r²SCAN-D4": 9.85, "B2GP-PLYP-D3(BJ)": 10.08, "CCSD(T)": 9.92}, {"member": "RuF(CO)3", "ωB97M-V": 9.16, "PBE0-D3(BJ)": 9.26, "r²SCAN-D4": 9.3, "B2GP-PLYP-D3(BJ)": 9.45, "CCSD(T)": 9.26}, {"member": "RuF(CO)4", "ωB97M-V": 7.88, "PBE0-D3(BJ)": 8.06, "r²SCAN-D4": 8.11, "B2GP-PLYP-D3(BJ)": 8.08}], "agreement": {"margin": 0.05, "all methods": {"on_each_member's_sign": {"agree": 5, "disagree": 0}, "on_each_pair's_order": {"agree": 10, "disagree": 0}}, "PBE0-D3(BJ) against ωB97M-V": {"on_each_member's_sign": {"agree": 5, "disagree": 0}, "on_each_pair's_order": {"agree": 10, "disagree": 0}, "mean_difference": 0.076, "mean_absolute_difference_as_percent_of_the_mean_size": 1.2, "mean_absolute_difference_in_changes_between_members_as_percent_of_their_mean_size": 11.1}, "r²SCAN-D4 against ωB97M-V": {"on_each_member's_sign": {"agree": 5, "disagree": 0}, "on_each_pair's_order": {"agree": 10, "disagree": 0}, "mean_difference": 0.08, "mean_absolute_difference_as_percent_of_the_mean_size": 1.5, "mean_absolute_difference_in_changes_between_members_as_percent_of_their_mean_size": 16.4}, "B2GP-PLYP-D3(BJ) against ωB97M-V": {"on_each_member's_sign": {"agree": 5, "disagree": 0}, "on_each_pair's_order": {"agree": 10, "disagree": 0}, "mean_difference": 0.176, "mean_absolute_difference_as_percent_of_the_mean_size": 2.4, "mean_absolute_difference_in_changes_between_members_as_percent_of_their_mean_size": 19.1}, "CCSD(T) against ωB97M-V": {"on_each_member's_sign": {"agree": 4, "disagree": 0}, "on_each_pair's_order": {"agree": 6, "disagree": 0}, "mean_difference": 0.0375, "mean_absolute_difference_as_percent_of_the_mean_size": 1.4, "mean_absolute_difference_in_changes_between_members_as_percent_of_their_mean_size": 22.9}}}, {"quantity": "the adiabatic ionisation energy, in eV", "methods_and_checks": ["Single points in PySCF, in a triple-zeta basis with diffuse functions (quadruple zeta for CCSD(T)), on ωB97X-D3(BJ) structures, with a shared spin–orbit shift and, unless the value is vertical, zero-point energy. A member may never have been made. Each ion has the lowest form that any start reached. Other isomers weren't searched for, and may lie lower. The check that follows covers only the members that are marked as within it. On 23 measured adiabatic ionisation energies of transition metals' compounds (small oxides, carbonyls, Cp compounds and three monofluorides), ωB97M-V is off by a mean of 0.22 eV (2.9%), which passes the limit of 5% that was set beforehand, as do its trends."], "members": [{"member": "RuF", "note": "The spin–orbit shift, which is only rough for a transition metal's ions, is 0.16 eV for this value.", "ωB97M-V": 8.32, "PBE0-D3(BJ)": 8.21, "r²SCAN-D4": 8.16, "B2GP-PLYP-D3(BJ)": 8.21, "CCSD(T)": 8.14}, {"member": "RuF(CO)", "note": "The quintet of RuF(CO)⁺ lies too close to its triplet to be sure of its spin.", "ωB97M-V": 8.57, "PBE0-D3(BJ)": 8.77, "r²SCAN-D4": 8.79, "B2GP-PLYP-D3(BJ)": 8.86, "CCSD(T)": 8.84}, {"member": "RuF(CO)2", "note": "The triplet of RuF(CO)2⁺ lies too close to its singlet to be sure of its spin.", "ωB97M-V": 8.96, "PBE0-D3(BJ)": 9.22, "r²SCAN-D4": 9.28, "B2GP-PLYP-D3(BJ)": 9.38, "CCSD(T)": 9.22}, {"member": "RuF(CO)3", "ωB97M-V": 8.07, "PBE0-D3(BJ)": 8.09, "r²SCAN-D4": 8.05, "B2GP-PLYP-D3(BJ)": 8.17, "CCSD(T)": 8.08}, {"member": "RuF(CO)4", "ωB97M-V": 7.46, "PBE0-D3(BJ)": 7.63, "r²SCAN-D4": 7.75, "B2GP-PLYP-D3(BJ)": 7.67}], "agreement": {"margin": 0.05, "all methods": {"on_each_member's_sign": {"agree": 5, "disagree": 0}, "on_each_pair's_order": {"agree": 9, "disagree": 0, "too_close_to_tell": 1}}, "PBE0-D3(BJ) against ωB97M-V": {"on_each_member's_sign": {"agree": 5, "disagree": 0}, "on_each_pair's_order": {"agree": 10, "disagree": 0}, "mean_difference": 0.108, "mean_absolute_difference_as_percent_of_the_mean_size": 1.8, "mean_absolute_difference_in_changes_between_members_as_percent_of_their_mean_size": 26.3}, "r²SCAN-D4 against ωB97M-V": {"on_each_member's_sign": {"agree": 5, "disagree": 0}, "on_each_pair's_order": {"agree": 10, "disagree": 0}, "mean_difference": 0.13, "mean_absolute_difference_as_percent_of_the_mean_size": 2.4, "mean_absolute_difference_in_changes_between_members_as_percent_of_their_mean_size": 36.3}, "B2GP-PLYP-D3(BJ) against ωB97M-V": {"on_each_member's_sign": {"agree": 5, "disagree": 0}, "on_each_pair's_order": {"agree": 9, "disagree": 0, "too_close_to_tell": 1}, "mean_difference": 0.182, "mean_absolute_difference_as_percent_of_the_mean_size": 2.7, "mean_absolute_difference_in_changes_between_members_as_percent_of_their_mean_size": 35.7}, "CCSD(T) against ωB97M-V": {"on_each_member's_sign": {"agree": 4, "disagree": 0}, "on_each_pair's_order": {"agree": 6, "disagree": 0}, "mean_difference": 0.09, "mean_absolute_difference_as_percent_of_the_mean_size": 2.1, "mean_absolute_difference_in_changes_between_members_as_percent_of_their_mean_size": 54.8}}}, {"quantity": "the adiabatic electron affinity, in eV", "methods_and_checks": ["Single points in PySCF, in a triple-zeta basis with diffuse functions (quadruple zeta for CCSD(T)), on ωB97X-D3(BJ) structures, with a shared spin–orbit shift and, unless the value is vertical, zero-point energy. A member may never have been made. Each ion has the lowest form that any start reached. Other isomers weren't searched for, and may lie lower. The check that follows covers only the members that are marked as within it. On 36 measured adiabatic electron affinities of transition metals' compounds (mostly oxides and carbonyls, with only two halides), ωB97M-V is off by a mean of 0.20 eV (9.8%), which passes the limit of 12% that was set beforehand, as do its trends."], "members": [{"member": "RuF", "note": "ωB97M-V is 0.44 eV from CCSD(T) for this value, so the main value is unsure. The spin–orbit shift, which is only rough for a transition metal's ions, is 0.16 eV for this value.", "ωB97M-V": 1.13, "PBE0-D3(BJ)": 1.25, "r²SCAN-D4": 1.45, "B2GP-PLYP-D3(BJ)": 1.32, "CCSD(T)": 1.57}, {"member": "RuF(CO)", "ωB97M-V": 2.18, "PBE0-D3(BJ)": 2.23, "r²SCAN-D4": 2.34, "B2GP-PLYP-D3(BJ)": 2.47, "CCSD(T)": 2.35}, {"member": "RuF(CO)2", "note": "ωB97M-V is 0.40 eV from CCSD(T) for this value, so the main value is unsure.", "ωB97M-V": 2.37, "PBE0-D3(BJ)": 2.46, "r²SCAN-D4": 2.54, "B2GP-PLYP-D3(BJ)": 2.99, "CCSD(T)": 2.77}, {"member": "RuF(CO)3", "note": "ωB97M-V is 0.39 eV from CCSD(T) for this value, so the main value is unsure.", "ωB97M-V": 2.41, "PBE0-D3(BJ)": 2.66, "r²SCAN-D4": 2.86, "B2GP-PLYP-D3(BJ)": 3.11, "CCSD(T)": 2.8}, {"member": "RuF(CO)4", "ωB97M-V": 2.49, "PBE0-D3(BJ)": 2.63, "r²SCAN-D4": 2.75, "B2GP-PLYP-D3(BJ)": 2.92}], "agreement": {"margin": 0.05, "all methods": {"on_each_member's_sign": {"agree": 5, "disagree": 0}, "on_each_pair's_order": {"agree": 7, "disagree": 2, "too_close_to_tell": 1}}, "PBE0-D3(BJ) against ωB97M-V": {"on_each_member's_sign": {"agree": 5, "disagree": 0}, "on_each_pair's_order": {"agree": 8, "disagree": 0, "too_close_to_tell": 2}, "mean_difference": 0.13, "mean_absolute_difference_as_percent_of_the_mean_size": 6.1, "mean_absolute_difference_in_changes_between_members_as_percent_of_their_mean_size": 15.3}, "r²SCAN-D4 against ωB97M-V": {"on_each_member's_sign": {"agree": 5, "disagree": 0}, "on_each_pair's_order": {"agree": 8, "disagree": 1, "too_close_to_tell": 1}, "mean_difference": 0.272, "mean_absolute_difference_as_percent_of_the_mean_size": 12.9, "mean_absolute_difference_in_changes_between_members_as_percent_of_their_mean_size": 24.7}, "B2GP-PLYP-D3(BJ) against ωB97M-V": {"on_each_member's_sign": {"agree": 5, "disagree": 0}, "on_each_pair's_order": {"agree": 7, "disagree": 2, "too_close_to_tell": 1}, "mean_difference": 0.446, "mean_absolute_difference_as_percent_of_the_mean_size": 21.1, "mean_absolute_difference_in_changes_between_members_as_percent_of_their_mean_size": 45.8}, "CCSD(T) against ωB97M-V": {"on_each_member's_sign": {"agree": 4, "disagree": 0}, "on_each_pair's_order": {"agree": 5, "disagree": 0, "too_close_to_tell": 1}, "mean_difference": 0.35, "mean_absolute_difference_as_percent_of_the_mean_size": 17.3, "mean_absolute_difference_in_changes_between_members_as_percent_of_their_mean_size": 20.3}}}, {"quantity": "the peak of the total cross section for ionisation by electrons, in Å²", "methods_and_checks": ["The binary-encounter-Bethe (BEB) model, on PySCF's Hartree–Fock orbitals with its threshold moved to DFT's ionisation energy, or on G₀W₀'s levels from ωB97X-D3(BJ). Both have core potentials beyond Ne. On 1 measured peak cross section of a transition metal's compound, BEB on Hartree–Fock's levels is off by 0.30 Å² (2.0%), but that is too few to judge."], "members": [{"member": "RuF", "BEB on Hartree–Fock's levels": 7.08, "BEB on G₀W₀'s levels": 8.51}, {"member": "RuF(CO)", "BEB on Hartree–Fock's levels": 8.45, "BEB on G₀W₀'s levels": 10.1}, {"member": "RuF(CO)2", "BEB on Hartree–Fock's levels": 10.4, "BEB on G₀W₀'s levels": 12.6}, {"member": "RuF(CO)3", "BEB on Hartree–Fock's levels": 13.0, "BEB on G₀W₀'s levels": 15.8}, {"member": "RuF(CO)4", "BEB on Hartree–Fock's levels": 15.1, "BEB on G₀W₀'s levels": 18.4}], "agreement": {"BEB on G₀W₀'s levels against BEB on Hartree–Fock's levels": {"on_each_member's_sign": {"agree": 5, "disagree": 0}, "on_each_pair's_order": {"agree": 10, "disagree": 0}, "mean_difference": 2.28, "mean_absolute_difference_as_percent_of_the_mean_size": 21.1, "mean_absolute_difference_in_changes_between_members_as_percent_of_their_mean_size": 23.7}}}, {"quantity": "the mean static electronic polarisability, in Å³", "methods_and_checks": ["ωB97M-V without its VV10 term, in PySCF, with all electrons in x2c-TZVPPall and diffuse functions. The polarisability is the electronic part alone, from the dipole in small static fields. The check that follows covers only the members that are marked as within it. On 16 measured polarisabilities (of hydrides, halides, three metallocenes and OsO4), ωB97M-V is off by a mean of 0.31 Å³ (3.6%), which passes the limit of 6% that was set beforehand, as do its trends."], "members": [{"member": "RuF", "ωB97M-V": 4.97}, {"member": "RuF(CO)", "ωB97M-V": 7.62}, {"member": "RuF(CO)2", "ωB97M-V": 9.25}, {"member": "RuF(CO)3", "ωB97M-V": 12.0}, {"member": "RuF(CO)4", "ωB97M-V": 14.3}]}]}